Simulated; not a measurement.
{"formula": "Pt3Sb2", "space_group": "Ibam", "property": "relaxed structure and formation energy", "method": {"name": "r²SCAN", "program": "our DFT code", "known_error": "On compounds other than oxides and halides in our tests, it missed measured formation enthalpies by 0.06 eV per atom and volumes by 1.6% on average. Its competing phases and elements may have used one too. Put on one zero, their energies agreed within 0.13 meV per atom in nine of ten, but about one magnetic run in fifty ended in another state."}, "notes": ["A learned potential took the relaxation's first steps, and DFT finished it. No distortion of lower symmetry was looked for, except any that an order of spins or orbitals brings, so the crystal may be unstable against one.", "The values with spin–orbit coupling rest on a further run, with no atom moved. All the others leave it out. In our tests on six compounds, our DFT code and VASP differed by 0.01 eV per atom on average in the coupling's effect on the formation energy.", "The hull is built from a list of measured and predicted phases of these elements, in the same method. Most of those were relaxed by a learned potential and then loosely by DFT, which in a few left the potential's cell as it was.", "In our tests the cohesive energies of 22 transition metals missed by 0.4 eV per atom on average, and a compound carries its elements' errors in proportion.", "The states at the Fermi level are averaged over about 0.1 eV.", "A label such as Pt1 counts that element's sites, in the structure's order.", "The formation energy is relative to fcc Pt and rhombohedral Sb.", "A real form can lie above another if it is made at high pressure or temperature. DFT can also misrank two forms, as r²SCAN puts rutile above anatase, and hcp Co above bcc."], "structure": {"cell": {"a": 6.55, "b": 11.009, "c": 5.356}, "sites": [["Pt", "4a", 0, 0, 0.25], ["Pt", "8j", 0.1284, 0.3897, 0], ["Sb", "8j", 0.2399, 0.1542, 0]], "relaxed_in": "r²SCAN", "before_relaxation": {"source": "a calculated one from the Materials Project", "space_group": "Ibam", "cell": {"a": 6.541, "b": 11.023, "c": 5.349}, "sites": [["Pt", "4a", 0, 0, 0.25], ["Pt", "8j", 0.128, 0.3895, 0], ["Sb", "8j", 0.2391, 0.1544, 0]]}}, "values": {"formation_energy_eV_per_atom": -0.379, "energy_above_hull_meV_per_atom": 8, "cohesive_energy_eV_per_atom": 4.81, "band_gap_eV": 0.0, "states_at_fermi_level_per_eV_per_atom": 0.25, "unenhanced_sommerfeld_coefficient_mJ_per_K2_per_mol_of_atoms": 0.59, "density_g_per_cm3": 14.25, "volume_Å3_per_atom": 19.31, "magnetic_order": "none", "formation_energy_with_spin_orbit_eV_per_atom": -0.33, "band_gap_with_spin_orbit_eV": 0.0, "states_at_fermi_level_with_spin_orbit_per_eV_per_atom": 0.27, "dimensions_of_bonding": 3, "is_polar": false, "nearest_neighbours_Å": {"Pt–Sb": 2.59}, "neighbours": {"Pt1": "4 Sb at 2.67 Å and 6 Pt (2 at 2.68 and 4 at 3.03 Å)", "Pt2": "5 Sb at 2.59 to 3.04 Å and 5 Pt (1 at 2.95, 2 at 3.03 and 2 at 3.16 Å)", "Sb": "7 Pt at 2.59 to 3.04 Å"}, "shortest_distances_of_other_pairs_Å": {"Sb–Sb": 3.41}, "lowest_mixture_of_other_formulas": [{"formula": "Pt2Sb", "space_group": "Aea2", "share_of_atoms": 0.8, "formation_energy_eV_per_atom": -0.332, "structure_is_by_analogy": true}, {"formula": "PtSb2", "space_group": "Pa-3", "share_of_atoms": 0.2, "formation_energy_eV_per_atom": -0.53, "structure_is_from": "the Materials Project"}], "energy_above_that_mixture_meV_per_atom": -7}, "notes_on_the_results": {"notes": ["The crystal lies 8 meV per atom above another structure of this formula, one from our own calculations in space group R32. That structure has a formation energy of −0.387 eV per atom and 21.1 Å³ per atom, and is listed with 5 atoms in its primitive cell. On its own mesh of k-points, that structure's gap is zero in r²SCAN.", "The relaxed crystal is itself among the listed phases, one from the Materials Project, and the Materials Project or the COD lists a sample in its space group.", "No lower state came from starting with parallel spins.", "Its electrons could fill whole bands, but these overlap the next by at least 1.69 eV."]}, "run_times": {"relaxation_and_ground_state": ["Our DFT code, r²SCAN single point, 4 runs (10 atoms): from 10 s (160 k-points, light settings) to 19 s (160 k-points, spin-polarised, light settings) on 4 vCPUs, summing to 55 s.", "Our DFT code, r²SCAN single point (10 atoms, 576 k-points): 11 s on 16 vCPUs (AMD EPYC).", "Our DFT code, r²SCAN relaxation (10 atoms, 240 k-points, 5 steps): 10 s on 16 vCPUs (AMD EPYC).", "Our DFT code, r²SCAN single point with band energies (10 atoms, 240 k-points, bands at 193 k-points): 13 s on 16 vCPUs (AMD EPYC).", "Our DFT code, r²SCAN single point with density of states (10 atoms, 135 k-points, 1,080-point k-mesh for the density of states): 11 s on 16 vCPUs (AMD EPYC).", "Our DFT code, r²SCAN+SOC single point with density of states (10 atoms, 135 k-points, 1,080-point k-mesh for the density of states): 32 s on 16 vCPUs (AMD EPYC).", "Together these used 24 vCPU-minutes."]}}